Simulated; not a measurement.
{"formula": "TiO2", "space_group": "Pbca", "property": "point defect", "of": {"defect": "Si on Ti's site"}, "method": {"name": "HSE06 supercell at one k-point, with the atoms held where r²SCAN left them after a search in PBEsol, and corrected for its size", "program": "VASP 6.6.1, with our DFT code for the band gap and the permittivities, and pydefect 0.10.1 for the correction", "known_error": "This sort of defect wasn't checked systematically, but donors' levels deeper than 0.1 eV were 0.3 eV from measured ones on average, and anion vacancies' 0.5 eV."}, "notes": ["Charges from +4 to −2 were calculated, in a supercell of 96 atoms whose images lie 10.7 Å apart. There, at one mean-value k-point, away from Γ, VASP relaxed 19 defect structures with PBEsol, and then, with r²SCAN, the best at each charge that the defect held. A relaxation stops, often at its first step in the second functional, once it is predicted to gain under 4 meV more in the first or 8 meV in the second, and that gain is counted. One that runs out of steps may have up to 50 meV left. The size correction (after Kumagai and Oba) uses a static permittivity of 51 to 78 by axis.", "An electron that might trap itself beside it wasn't sought. Only the nearest neighbours are listed, so longer bonds may be left out.", "In such a compound of Ti, HSE06's gap may be too wide as well as too narrow, and the levels' depths err with it.", "The remaining notes are on the crystal's structure and ground state.", "The gap in r²SCAN is typically 20 to 30% too narrow, by our tests."], "caution": "Some of these results are doubtful; see the notes after them.", "values": {"host_band_gap_eV": 3.87, "stable_charges": null, "transition_levels": [{"charges": "+3/0", "above_valence_band_eV": null, "below_conduction_band_eV": null}]}, "structure": {"cell": {"a": 5.135, "b": 9.189, "c": 5.454}, "sites": [["Ti", "8c", 0.1382, 0.129, 0.0944], ["O", "8c", 0.0353, 0.7302, 0.11], ["O", "8c", 0.1829, 0.5103, 0.3511]], "relaxed_in": "r²SCAN", "starting_structure": "a measured one from the Crystallography Open Database"}, "ground_state": {"method": "r²SCAN", "program": "our DFT code", "energy_above_hull_meV_per_atom": 0, "magnetic_order": "none"}, "notes_on_the_results": {"notes": ["VASP then ran HSE06 on five of the defect's structures and on the perfect cell, with the atoms held. Those are the states that were stable in r²SCAN or might become so, and the hybrid hasn't tested any other charge. The valence-band top is the perfect cell's highest level, moved by r²SCAN's step from its k-point to the true top, and the gap of 3.9 eV is HSE06's by our DFT code.", "The study in r²SCAN has these doubts. The closed shell at a charge of +2 came out unstable beside a stable open one, from whose structure it wasn't started. So a lower form or spin of it may have been missed, and its energy and levels aren't settled. The hybrid ran only on its structures, so a level beside a charge of +2 isn't settled here either.", "As the Fermi level rises through the gap, the defect's charge seems to go from +3 to 0. (+3/0) isn't settled, and came out 0.96 eV above the valence-band top and 2.91 eV below the conduction-band bottom. It takes more than one electron at once (negative U), and there the charge +2 lies 0.16 eV higher and +1 lies 0.27 eV higher. No negative state was found to be stable in the gap.", "Counting from the valence-band top, the study from r²SCAN's energies, in the same gap, has (+3/0) at 0.77 eV. Not all of that study's levels are settled.", "At a charge of 0, it has 6 O at 1.78 to 1.85 Å, where Ti had 6 O at 1.86 to 2.06 Å. At a charge of +3, with one unpaired electron and 79% of the atoms' spin on two O, it has 5 O at 1.62 to 1.88 Å, where Ti had 6 O at 1.86 to 2.06 Å (of which 1 O is now 2.55 Å away), and lies 0.6 Å off the site, and one O atom has moved 1.3 Å off its site.", "At a charge of +3, HSE06 leaves a force of 1.7 eV/Å, net of any in the perfect cell, on an atom, so that state might gain up to some tenths of an eV by relaxing.", "Another form of this crystal is 5 meV per atom lower, so this one may be unstable to a distortion that this supercell can't hold."]}, "run_times": {"this_property": ["Our DFT code, r²SCAN single point (24 atoms, 36 k-points): 10 s on 4 vCPUs (AMD EPYC).", "Our DFT code, HSE06 single point with band energies (24 atoms, 54 k-points, bands at 1 k-point): 77 s on 16 vCPUs (AMD EPYC).", "Our DFT code, r²SCAN single point with band energies (24 atoms, 72 k-points, bands at 4 k-points): 15 s on 4 vCPUs (AMD EPYC).", "Our DFT code, r²SCAN DFPT Γ-point phonons, permittivity and Born charges with their ground state (24 atoms, 72 k-points, further k-points of its own for the field's response): 79 s on 16 vCPUs (AMD EPYC).", "pydefect, finite-size charge corrections, 33 runs: 1 to 5 s each on 4 vCPUs, summing to 85 s.", "Its runs, timed or not, include those on the perfect crystal, and the semilocal search for the defect's structures."]}}